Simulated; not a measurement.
{"formula": "CsMnUS4", "space_group": "P2_1/m", "property": "relaxed structure and formation energy", "method": {"name": "r²SCAN+rVV10", "program": "dft", "known_error": "On compounds of Pa to Cm in our tests, with or without rVV10, it missed over 50 measured formation enthalpies by 0.07 to 0.08 eV per atom and 147 volumes by 2.2% on average. Its competing phases and elements may have used any of our builds. Put on one zero, their energies agreed within 0.13 meV per atom in nine of ten, but about one magnetic run in fifty ended in another state."}, "notes": ["A learned potential took the relaxation's first steps, and DFT finished it. No distortion of lower symmetry was looked for, except any that an order of spins or orbitals brings, so the crystal may be unstable against one.", "The values with spin–orbit coupling rest on a further run, with no atom moved and the spins started along c. All the others leave it out. With Pa to Cm we haven't tested the coupling's effect on the formation energy against measurement, and it can differ much between functionals and between programs.", "The hull is built from a list of measured and predicted phases of these elements, in the same method. Most of those were relaxed by a learned potential and then loosely by DFT, which in a few left the potential's cell as it was.", "In our tests the cohesive energies of 22 transition metals missed by 0.4 eV per atom on average, and a compound carries its elements' errors in proportion.", "In our tests the cohesive energies of Th to Cm missed by up to 1 eV per atom.", "The states at the Fermi level are averaged over about 0.1 eV.", "A label such as S1 counts that element's sites, in the structure's order.", "Our list of phases has no other structure of this formula, so none was compared.", "A partly filled 5f shell has several states in r²SCAN, and a calculation can end in one that is up to 0.1 eV per atom above the lowest, with another gap and another ranking of the magnetic orders.", "The moments on uranium are the spins alone, without the orbital moment, which opposes the spin and is usually as large or larger. The real moments on uranium, and their order, may be quite different, or they may vanish.", "Uranium has no stable isotope, so this crystal is radioactive.", "r²SCAN puts the filled 5f levels of uranium too high and the empty ones too low, which can close a gap, and then makes its magnetic order unreliable.", "Without a U, r²SCAN+rVV10 can turn an insulating sulfide or selenide with moments into a metal, as r²SCAN did GaV₄S₈ in our tests, though most such metals had no gap in HSE06 either.", "r²SCAN+rVV10 can give a metal moments that are too large, or that the real one lacks, and can choose the wrong order."], "caution": "Some of these results are doubtful; see the notes after them.", "values": {"formation_energy_eV_per_atom": -1.438, "energy_above_hull_meV_per_atom": 51, "cohesive_energy_eV_per_atom": 4.66, "band_gap_eV": 0.0, "states_at_fermi_level_per_eV_per_atom": 0.33, "unenhanced_sommerfeld_coefficient_mJ_per_K2_per_mol_of_atoms": 0.79, "density_g_per_cm3": 5.01, "volume_Å3_per_atom": 26.25, "magnetic_order": "ferromagnetic", "kind_of_order_is_decided_in_this_method": false, "net_moment_μB_per_formula_unit": 6.0, "formation_energy_with_spin_orbit_eV_per_atom": -1.44, "band_gap_with_spin_orbit_eV": 0.0, "states_at_fermi_level_with_spin_orbit_per_eV_per_atom": 0.43, "dimensions_of_bonding": 3, "is_polar": false, "nearest_neighbours_Å": {"Mn–S": 2.27, "U–S": 2.65, "Cs–S": 3.39}, "neighbours": {"Cs": "9 S (8 at 3.39 to 3.77 and 1 at 4.26 Å) and 3 Mn (1 at 3.90 and 2 at 4.19 Å) [2 more S at 4.75 Å]", "Mn": "4 S at 2.27 Å and 1 U at 3.32 Å [MnS₄ tetrahedron, angles 95 to 120°]", "U": "8 S (6 at 2.65 to 2.81 and 2 at 3.45 Å) and 1 Mn at 3.32 Å", "S1": "1 Mn at 2.27 Å, 1 U at 2.65 Å and 4 Cs (2 at 3.49, 1 at 3.54 and 1 at 4.26 Å)", "S2": "1 Mn at 2.27 Å, 3 U (1 at 2.67 and 2 at 3.45 Å) and 1 Cs at 3.39 Å", "S3": "1 Mn at 2.27 Å, 2 U at 2.76 and 2.81 Å and 2 Cs at 3.64 and 3.77 Å"}, "lowest_mixture_of_other_formulas": [{"formula": "CsU2S5", "space_group": "Immm", "share_of_atoms": 0.571, "formation_energy_eV_per_atom": -1.702, "structure_is_from": "Alexandria"}, {"formula": "Cs2Mn3S4", "space_group": "Ibam", "share_of_atoms": 0.321, "formation_energy_eV_per_atom": -1.342, "structure_is_from": "the Materials Project"}, {"formula": "MnS2", "space_group": "P-3m1", "share_of_atoms": 0.107, "formation_energy_eV_per_atom": -0.8, "structure_is_by_analogy": true}], "energy_above_that_mixture_meV_per_atom": 51}, "structure": {"cell": {"a": 6.493, "b": 6.364, "c": 9.442, "beta": 109.63}, "sites": [["Cs", "2e", 0.251, 0.25, 0.4466], ["Mn", "2e", 0.7202, 0.25, 0.8345], ["U", "2e", 0.2621, 0.25, 0.9481], ["S", "2e", 0.9359, 0.25, 0.6887], ["S", "2e", 0.9515, 0.25, 0.0758], ["S", "4f", 0.4733, 0.5118, 0.8086]], "relaxed_in": "r²SCAN+rVV10", "before_relaxation": {"source": "a calculated one from the Alexandria database", "space_group": "P2_1/m", "cell": {"a": 6.473, "b": 6.511, "c": 9.571, "beta": 109.18}, "sites": [["Cs", "2e", 0.2404, 0.25, 0.4445], ["Mn", "2e", 0.7265, 0.25, 0.8432], ["U", "2e", 0.2731, 0.25, 0.9524], ["S", "2e", 0.9411, 0.25, 0.6988], ["S", "2e", 0.9577, 0.25, 0.0762], ["S", "4f", 0.4791, 0.5089, 0.8142]]}}, "notes_on_the_results": {"notes": ["Through its 4 S, Mn shares edges with 4 U. Through its 8 S, U shares edges with 4 Mn and 4 U, and corners with 2 U. That count leaves out Cs.", "The formation energy is relative to bcc Cs, antiferromagnetic δ-Mn (lower in r²SCAN+rVV10 than its usual form), α-U and orthorhombic S₈.", "The magnetic order is undecided, since the lowest states are too close to rank with confidence."]}, "run_times": {"relaxation_and_ground_state": ["The learned potential PET-OMat, first guess at the structure, which DFT may not use (14 atoms): 11 s on 4 vCPUs (AMD EPYC).", "r²SCAN+rVV10 single point (14 atoms, 24 k-points, spin-polarised): 39 s on 4 vCPUs (Intel Xeon).", "r²SCAN+rVV10 single point, 24 runs (spin-polarised): from 14 s (14 atoms, 90 k-points, light settings) to 2.0 min (28 atoms, 120 k-points) on 16 vCPUs (Intel Xeon), summing to 17 min.", "r²SCAN+rVV10 relaxation (14 atoms, 112 k-points, spin-polarised, 8 steps): 6.4 min on 16 vCPUs (Intel Xeon).", "r²SCAN+rVV10 single point, 2 runs (28 atoms, spin-polarised, light settings): 3.8 min (48 k-points) and 4.6 min (50 k-points) on 16 vCPUs (Intel Xeon).", "r²SCAN+rVV10 single point with band energies, 2 runs (14 atoms, 240 k-points, spin-polarised): 42 s (bands at 33 k-points) and 88 s (bands at 176 k-points) on 16 vCPUs (Intel Xeon).", "r²SCAN+rVV10 single point with density of states (14 atoms, 75 k-points, 600-point k-mesh for the density of states, spin-polarised): 35 s on 16 vCPUs (Intel Xeon).", "r²SCAN+rVV10+SOC single point with density of states (14 atoms, 75 k-points, 600-point k-mesh for the density of states): 3.3 min on 16 vCPUs (Intel Xeon).", "Together these used 10 vCPU-hours."]}}